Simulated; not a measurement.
{"formula": "Rb3NaCe2S6", "space_group": "C2/m", "property": "relaxed structure and formation energy", "method": {"name": "r²SCAN+rVV10", "program": "dft", "known_error": "On compounds with a large volume per atom in our tests, it missed measured formation enthalpies by 0.06 eV per atom and volumes by 1.7% on average. Its competing phases and elements may have used any of our builds. Put on one zero, their energies agreed within 0.13 meV per atom in nine of ten, but about one magnetic run in fifty ended in another state."}, "notes": ["A learned potential took the relaxation's first steps, and DFT finished it. No distortion of lower symmetry was looked for, except any that an order of spins or orbitals brings, so the crystal may be unstable against one.", "The hull is built from a list of measured and predicted phases of these elements, in the same method. Most of those were relaxed by a learned potential and then loosely by DFT, which in a few left the potential's cell as it was.", "A label such as Rb1 counts that element's sites, in the structure's order.", "The formation energy is relative to bcc Rb, bcc Na, fcc Ce and orthorhombic S₈.", "Our list of phases has no other structure of this formula, so none was compared.", "r²SCAN leaves the 4f electron of trivalent Ce at the Fermi level, which can make an insulator a metal. A partly filled 4f shell has several states in r²SCAN, and a calculation can end in one that is up to 0.1 eV per atom above the lowest.", "The gap in r²SCAN+rVV10 is typically 20 to 30% too narrow, by our tests."], "caution": "Some of these results are doubtful; see the notes after them.", "structure": {"cell": {"a": 7.185, "b": 12.437, "c": 7.908, "beta": 107.41}, "sites": [["Rb", "2a", 0, 0, 0], ["Rb", "4g", 0, 0.3439, 0], ["Na", "2d", 0, 0.5, 0.5], ["Ce", "4h", 0, 0.1674, 0.5], ["S", "4i", 0.2081, 0, 0.6915], ["S", "8j", 0.245, 0.3207, 0.6976]], "relaxed_in": "r²SCAN+rVV10", "before_relaxation": {"source": "a calculated one from the Alexandria database", "space_group": "C2/m", "cell": {"a": 7.277, "b": 12.601, "c": 7.982, "beta": 107.59}, "sites": [["Rb", "2a", 0, 0, 0], ["Rb", "4g", 0, 0.3427, 0], ["Na", "2d", 0, 0.5, 0.5], ["Ce", "4h", 0, 0.1674, 0.5], ["S", "4i", 0.2045, 0, 0.6906], ["S", "8j", 0.246, 0.3191, 0.6951]]}}, "values": {"formation_energy_eV_per_atom": -1.821, "energy_above_hull_meV_per_atom": 0, "cohesive_energy_eV_per_atom": 4.39, "band_gap_eV": 1.53, "gap_is_direct": false, "least_direct_gap_eV": 1.57, "density_g_per_cm3": 3.7, "volume_Å3_per_atom": 28.09, "magnetic_order": "none", "dimensions_of_bonding": 3, "is_polar": false, "nearest_neighbours_Å": {"Ce–S": 2.74, "Na–S": 2.93, "Rb–S": 3.22}, "neighbours": {"Rb1": "6 S (2 at 3.22 and 4 at 3.38 Å) [RbS₆ octahedron, angles 75 to 105°]", "Rb2": "6 S (2 at 3.26, 2 at 3.32 and 2 at 3.38 Å) [RbS₆ octahedron, angles 74 to 109°]", "Na": "6 S (2 at 2.93 and 4 at 2.98 Å) [NaS₆ octahedron, angles 82 to 98°]", "Ce": "6 S at 2.74 Å [CeS₆ octahedron, angles 81 to 94°]", "S1": "2 Ce at 2.74 Å, 1 Na at 2.93 Å and 3 Rb (1 at 3.22 and 2 at 3.32 Å)", "S2": "2 Ce at 2.74 Å, 1 Na at 2.98 Å and 3 Rb (1 at 3.26 and 2 at 3.38 Å)"}, "shortest_distances_of_other_pairs_Å": {"Rb–Rb": 3.88}, "lowest_mixture_of_other_formulas": [{"formula": "Rb2CeS3", "space_group": "C2/m", "share_of_atoms": 0.75, "formation_energy_eV_per_atom": -1.811, "structure_is_from": "Alexandria"}, {"formula": "Na2CeS3", "space_group": "C2/m", "share_of_atoms": 0.25, "formation_energy_eV_per_atom": -1.79, "structure_is_by_analogy": true}], "energy_above_that_mixture_meV_per_atom": -15}, "notes_on_the_results": {"notes": ["Through its 6 S, Na shares edges with 6 Ce. Through its 6 S, Ce shares edges with 3 Na and 3 Ce. That count leaves out Rb.", "The relaxed crystal is itself among the listed phases, one from Alexandria.", "No moments survive from a start with parallel spins.", "The band gap is indirect, from the zone-boundary point k = (0.5, 0.5, 0) to the zone-boundary point k = (0, 0, 0.5). The least direct gap lies at the zone-boundary point k = (0.5, 0.5, 0). Here k is in the reciprocal axes of the conventional cell.", "Its Ce comes out tetravalent, with no moment, which is doubtful in a compound without N, O, F or Cl: in our tests Ce was trivalent in all 30 such compounds that had a gap and a measured structure, though most of their formulas ask for that. So the real crystal, if it exists, may have moments on Ce, and then a narrower gap or none, whatever the method's usual error."]}, "run_times": {"relaxation_and_ground_state": ["The learned potential PET-MAD, first guess at the structure, which DFT may not use (12 atoms): 9 s on 4 vCPUs (AMD EPYC).", "r²SCAN+rVV10 single point (12 atoms, 30 k-points, spin-polarised): 27 s on 4 vCPUs (Intel Xeon).", "r²SCAN+rVV10 single point (12 atoms, 135 k-points): 10 s on 16 vCPUs (Intel Xeon).", "r²SCAN+rVV10 relaxation (12 atoms, 30 k-points, 5 steps): 14 s on 16 vCPUs (Intel Xeon).", "r²SCAN+rVV10 single point with band energies, 2 runs (12 atoms, 30 k-points): 8 s (bands at 49 k-points) and 9 s (bands at 70 k-points) on 16 vCPUs (Intel Xeon).", "Together these used 13 vCPU-minutes."]}}